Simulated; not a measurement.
{"formula": "Ga2S3", "space_group": "I4_1md", "property": "quasiparticle band gap", "method": {"name": "G₀W₀ from r²SCAN, without phonons or spin–orbit coupling, but for the values that name the coupling", "program": "dft", "known_error": "In our tests on 44 semiconductors without heavy atoms, none an oxide, G₀W₀ from r²SCAN missed the measured band gap by 0.15 eV on average, and was more often too wide."}, "notes": ["For the gap with spin–orbit coupling, each band edge is moved as the coupling moves it in r²SCAN.", "Excitons absorb light below this gap: by some tens of meV in a covalent semiconductor, by up to several tenths of an eV in an oxide, and by 1 to 4 eV where molecular ions or separate groups, such as NO₂⁻ or VO₄³⁻, hold them.", "The DFT code gives the quasiparticle levels, and our own scripts extrapolate them in plane waves and k-points and interpolate them onto a denser mesh of k-points."], "caution": "The crystal's structure or ground state is in some doubt; see the notes after the results.", "values": {"band_gap_eV": 4.29, "gap_type": "direct", "valence_top_at": "Γ", "conduction_bottom_at": "Γ", "least_direct_gap_eV": 4.29, "numerical_error_eV": 0.05, "quasiparticle_weight_at_valence_top": 0.78, "quasiparticle_weight_at_conduction_bottom": 0.81, "gap_between_the_same_states_in_r²SCAN_eV": 3.15, "gap_between_the_same_states_with_bare_exchange_eV": 9.9, "band_gap_with_spin_orbit_eV": 4.28, "least_direct_gap_with_spin_orbit_eV": 4.28}, "measured": ["Measured on Ga2S3 (Cc): band gap 3.2 eV.", "Measured on Ga2S3 (Cc): band gap 2.8 eV."], "structure": {"cell": {"a": 6.737, "c": 10.522}, "sites": [["Ga", "8b", 0, 0.2333, 0], ["S", "4a", 0, 0, 0.6258], ["S", "8b", 0, 0.2493, 0.2165]], "relaxed_in": "r²SCAN+rVV10", "starting_structure": "a calculated one from the Alexandria database"}, "ground_state": {"method": "r²SCAN+rVV10", "program": "dft", "energy_above_hull_meV_per_atom": 31, "band_gap_eV": 3.1, "magnetic_order": "none"}, "notes_on_the_results": {"notes": ["G₀W₀ starts from r²SCAN without rVV10, whose gap on this structure is 3.15 eV.", "On 32 k-points, with the screening and the empty bands cut off at 100 eV, G₀W₀'s gap is an unconverged 4.22 eV. Extrapolating the mesh, from 16 and 32 points, changes that by 0.00 eV. Extrapolating the basis, by runs with harder PAW files and cutoffs of up to 260 eV on a coarser mesh, and by a remainder that is fitted to higher cutoffs in small cells, changes it by +0.07 eV. The numerical error is about ±0.05 eV, mostly from the basis.", "Spin–orbit coupling changes r²SCAN's gap by under 0.02 eV.", "The remaining notes are on the crystal's structure and ground state.", "The crystal lies 31 meV per atom above another structure of this formula, a measured one (COD 8101056) in space group Cc."]}, "run_times": {"this_property": ["G₀W₀@r²SCAN quasiparticle energies with their ground state, 5 runs (10 atoms): from 7 s (4 k-points, 586 bands, 100 eV screening cutoff) to 88 s (32 k-points, 586 bands, 100 eV screening cutoff) on 4 vCPUs, summing to 2.9 min.", "G₀W₀@r²SCAN quasiparticle energies with their ground state (10 atoms, 4 k-points, 2,333 bands, 260 eV screening cutoff): 46 s on 16 vCPUs (AMD EPYC).", "r²SCAN+rVV10 single point with band energies (10 atoms, 75 k-points, bands at 6 k-points): 12 s on 4 vCPUs (Intel Xeon).", "r²SCAN single point, 2 runs (10 atoms): 9 s (75 k-points) and 12 s (200 k-points) on 4 vCPUs (AMD EPYC).", "r²SCAN single point with band energies, 2 runs (10 atoms, 75 k-points): 9 s (bands at 8 k-points) and 15 s (bands at 34 k-points) on 4 vCPUs (AMD EPYC).", "r²SCAN+SOC single point with band energies (10 atoms, 75 k-points, with a search for the band edges over many further k-points): 35 s on 16 vCPUs (Intel Xeon).", "Together these used 37 vCPU-minutes."]}}